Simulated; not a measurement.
{"formula": "ScVO4", "space_group": "I4_1/amd", "property": "core-level shift in X-ray photoemission", "of": {"line": "V 2p", "reference": "vanadium, in space group 229"}, "method": {"name": "r²SCAN without spin–orbit coupling, with a core electron taken out of one atom in a supercell of 48 atoms, and the valence electrons relaxed (ΔSCF). Our own script subtracts the reference crystal's result", "program": "VASP 6.6.1, with our DFT code and pydefect 0.10.1 for a charged supercell's images", "known_error": "In our tests on 16 lines of oxides with a gap, 11 shifts were 0.4 to 1.5 eV above the measured ones, by 1.1 on average, and the others, which were Ti's and those of the narrow-gap Bi₂O₂Se, were up to 0.8 below them."}, "notes": ["The hole leaves the supercell charged. The screening part includes a correction of +0.54 eV for its periodic images, with the electrons' permittivity of 4.4 to 5.2 that our DFT code gives in r²SCAN.", "Counted from the valence band's top, as the known error's measurements of such crystals are too, a shift tells as much of that top as of the atom's charge. Counted from the Fermi level, as most spectra are, the line would lie higher by up to that top's real distance from the conduction band. The top is r²SCAN's, whose error differs between kinds of state, so a small shift between two crystals with unlike tops may be the functional's.", "A positive shift is a higher binding energy than the reference's. The initial-state part is from the level's depth in the ground state, and the screening part is positive where the hole is screened less well than in the reference. Satellites, vibrations and surfaces are left out.", "The level's depth is from the crystal's own cell, and the screening part from two runs of the supercell with the same settings, with the hole and without. There the hole's atom is a species of its own, and the others may have softer PAW files.", "The reference was calculated at its measured structure.", "The remaining notes are on the crystal's structure and ground state.", "In our tests on thirteen oxides of pentavalent V, the gap in r²SCAN was from 13% narrower than the measured one to 30% wider, and more often wider."], "structure": {"origin_choice": 2, "cell": {"a": 6.781, "c": 6.116}, "sites": [["Sc", "4a", 0, 0.75, 0.125], ["V", "4b", 0, 0.25, 0.375], ["O", "16h", 0, 0.0571, 0.197]], "relaxed_in": "r²SCAN", "starting_structure": "a measured one from the Crystallography Open Database"}, "values": {"binding_energy_from_the_valence_band_top_eV": 514.28, "binding_energy_shift_eV": 2.18, "initial_state_part_eV": 0.18, "screening_part_eV": 2.0, "counted_from": "the valence band's top", "reference_counted_from": "the Fermi level"}, "ground_state": {"method": "r²SCAN", "program": "our DFT code", "energy_above_hull_meV_per_atom": 0, "magnetic_order": "none"}, "run_times": {"this_property": ["Our DFT code, r²SCAN DFPT permittivity and Born charges with their ground state (12 atoms, 4×4×4 k-mesh, 4×4×4 k-mesh for the density and further k-points of its own for the field's response): 17 s on 4 vCPUs (AMD EPYC).", "pydefect, image-charge correction: 2 s on 4 vCPUs (AMD EPYC).", "Its runs, timed or not, include those on its reference."]}}